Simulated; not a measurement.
{"formula": "Ca3Pt4Ga2", "space_group": "C2/m", "property": "Bader charges", "method": {"name": "r²SCAN, with Bader's analysis of the density", "program": "our DFT code", "known_error": "In our tests on over 100 crystals, our DFT code's and VASP's mean charges of an element differed by 0.01 e in the median, and by about 0.3 e at most, in perchlorates, where our DFT code's match a calculation with all the electrons."}, "notes": ["Sites are numbered by element in the order of the structure's list, and are given only where an element's atoms differ by 0.05 e or more.", "A Bader charge is not an oxidation state: in a salt it's usually smaller, and in an alloy it also counts how the atoms share the space.", "Our own script averages the atoms' charges, and gives any maximum of the density on a bond between two like atoms of a non-metal or metalloid to those atoms.", "Electrons between the atoms, as in an electride, count as an atom's unless the density has a maximum there.", "The values leave out spin–orbit coupling."], "structure": {"cell": {"a": 10.442, "b": 4.25, "c": 8.654, "beta": 100.81}, "sites": [["Ca", "2a", 0, 0, 0], ["Ca", "4i", 0.3825, 0, 0.6165], ["Pt", "4i", 0.0949, 0, 0.6309], ["Pt", "4i", 0.2757, 0, 0.9107], ["Ga", "4i", 0.3114, 0, 0.2213]], "relaxed_in": "r²SCAN", "starting_structure": "a calculated one from the Alexandria database"}, "values": {"mean_charges_e": {"Ca": 1.42, "Pt": -1.24, "Ga": 0.34}, "charges_of_unlike_sites_e": {"Ca1": 1.46, "Ca2": 1.4, "Pt1": -1.3, "Pt2": -1.18}, "mean_basin_volumes_Å3": {"Ca": 14.0, "Pt": 27.8, "Ga": 17.7}}, "ground_state": {"method": "r²SCAN", "program": "our DFT code", "energy_above_hull_meV_per_atom": 64, "magnetic_order": "none"}, "run_times": {"this_property": ["Our DFT code, r²SCAN single point with Bader charges (9 atoms, 480 k-points): 13 s on 16 vCPUs (AMD EPYC)."]}}